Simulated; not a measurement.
{"formula": "ScNi2In", "space_group": "Fm-3m", "property": "surface energy and work function", "of": {"face": "(1 0 0)", "termination": "half a plane of Ni, with ScIn at 1.55 Å beneath it as cut"}, "method": {"name": "r²SCAN on a slab", "program": "dft", "known_error": "In our r²SCAN tests, work functions were 0.2 eV too low on average and up to 0.7 (37 faces of 16 crystals), and five elements' mean surface energies within 21% of measurement; compounds' are untested."}, "notes": ["The slab has no spin, so any moment that Ni would take up at the face is left out.", "The surface stress is rough: in our test on one face of a metal, it went from 0.8 to 1.9 N/m with the mesh and the thickness.", "The cut leaves half of one plane on each side, and a face that ends in a whole plane can have very different values.", "The cut breaks 20.7 Ni–In (2.69 Å), 20.7 Ni–Ni (3.11 Å), 20.7 Sc–Ni (2.69 Å) and 10.3 Sc–In (3.11 Å) bonds per nm², for the two new faces together.", "The slab is bare and stoichiometric. A learned potential (PET-OMat) chose its cut and starting positions, from which r²SCAN relaxed it. A reconstruction may have been missed, and no other thickness was tried."], "values": {"surface_energy_J_per_m2": 1.9, "work_function_eV": 4.21, "tensile_surface_stress_averaged_over_directions_N_per_m": 0.8, "outer_atoms_move_out_from_slab_middle_A": {"Ni": -0.29}}, "structure": {"cell": {"a": 6.221}, "sites": [["Sc", "4a", 0, 0, 0], ["Ni", "8c", 0.25, 0.25, 0.25], ["In", "4b", 0.5, 0.5, 0.5]], "relaxed_in": "r²SCAN", "starting_structure": "a calculated one from the Materials Project", "slab": {"atoms": 40, "thickness_A": 15.6, "surface_cell": {"a": 6.22, "b": 6.22, "gamma": 90.0}}}, "ground_state": {"method": "r²SCAN", "program": "dft", "energy_above_hull_meV_per_atom": 7, "magnetic_order": "none"}, "notes_on_the_results": {"notes": ["Another cut of this face gives 1.89 J/m², as the mean of its two sides."]}, "run_times": {"this_property": ["The learned potential PET-OMat, first guess at the structure, which DFT may not use (4 atoms): 8 s on 4 vCPUs (AMD EPYC).", "The learned potential PET-OMat, screening and relaxations of candidate slabs, 3 runs (at most 112 atoms): from 22 s (1 face) to 76 s (8 faces) on 16 vCPUs, summing to 2.1 min.", "r²SCAN relaxation in a fixed cell, 5 runs (cell with vacuum): from 20 s (16 atoms, 81 k-points, 4 steps) to 69 s (32 atoms, 45 k-points, 5 steps) on 16 vCPUs (AMD EPYC), summing to 3.4 min.", "r²SCAN single point, 6 runs: from 31 s (4 atoms, 3,549 k-points) to 83 s (28 atoms, 117 k-points, cell with vacuum) on 4 vCPUs, summing to 4.9 min.", "r²SCAN single point, 4 runs: from 28 s (20 atoms, 169 k-points, cell with vacuum) to 95 s (32 atoms, 104 k-points, cell with vacuum) on 16 vCPUs (AMD EPYC), summing to 3.8 min.", "Together these used 2.8 vCPU-hours.", "These runs were for 5 cuts of its faces together."]}}